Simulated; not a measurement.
{"formula": "ZnP2", "space_group": "P2_1/c", "property": "shifts of the vibrations at Γ with pressure", "method": {"name": "harmonic modes at Γ, from force constants by perturbation theory in r²SCAN, in cells with 2% less and more volume, with the shape and atoms relaxed", "program": "The DFT code, with our own scripts for the modes and their slopes", "known_error": "In our tests on 14 insulators without moments, half of 62 measured slopes, all under 10 cm⁻¹ per GPa, were met within 0.4, and nine in ten within 1.1."}, "notes": ["A Grüneisen parameter is −d ln ν/d ln V, and a slope is that times the frequency over the bulk modulus, both at zero pressure and 0 K.", "In our tests, two codes' Grüneisen parameters differed by up to 0.15 for lines above 170 cm⁻¹, and mostly by up to 0.4 for those from 90 to 150, and none under 90 was compared. For a line near 90 cm⁻¹ that pressure softens fast, they were −5.9 and −4.4.", "Polar modes are taken at their transverse frequencies.", "The cell's angles change too, so the axes' changes needn't add up to the volume's."], "values": {"highest_mode_slope_cm-1_per_GPa": 5.4, "highest_mode_gruneisen_parameter": 0.87, "least_gruneisen_parameter_of_modes_from_50_cm-1": -0.9, "modes": [{"frequency_cm-1": 81, "symmetry": "Ag", "allowed_in": "Raman", "gruneisen_parameter": -0.9, "slope_cm-1_per_GPa": -1.0, "kinetic_energy_and_motion": "Zn 65%, P 35%"}, {"frequency_cm-1": 88, "symmetry": "Bg", "allowed_in": "Raman", "gruneisen_parameter": -0.4, "slope_cm-1_per_GPa": -0.4, "kinetic_energy_and_motion": "Zn 68%, P 32%"}, {"frequency_cm-1": 95, "symmetry": "Ag", "allowed_in": "Raman", "gruneisen_parameter": 0.0, "slope_cm-1_per_GPa": 0.0, "kinetic_energy_and_motion": "Zn 80%, P 20%"}, {"frequency_cm-1": 97, "symmetry": "Bg", "allowed_in": "Raman", "gruneisen_parameter": 0.0, "slope_cm-1_per_GPa": 0.0, "kinetic_energy_and_motion": "Zn 75%, P 25%"}, {"frequency_cm-1": 97, "symmetry": "Bu", "allowed_in": "infrared", "gruneisen_parameter": 0.0, "slope_cm-1_per_GPa": 0.0, "kinetic_energy_and_motion": "Zn 70%, P 30%"}, {"frequency_cm-1": 98, "symmetry": "Ag", "allowed_in": "Raman", "gruneisen_parameter": -0.1, "slope_cm-1_per_GPa": -0.1, "kinetic_energy_and_motion": "Zn 64%, P 36%"}, {"frequency_cm-1": 106, "symmetry": "Bu", "allowed_in": "infrared", "gruneisen_parameter": 0.1, "slope_cm-1_per_GPa": 0.1, "kinetic_energy_and_motion": "Zn 64%, P 36%"}, {"frequency_cm-1": 107, "symmetry": "Ag", "allowed_in": "Raman", "gruneisen_parameter": 0.3, "slope_cm-1_per_GPa": 0.5, "kinetic_energy_and_motion": "Zn 66%, P 34%"}, {"frequency_cm-1": 107, "symmetry": "Au", "allowed_in": "infrared", "gruneisen_parameter": 0.3, "slope_cm-1_per_GPa": 0.5, "kinetic_energy_and_motion": "Zn 80%, P 20%"}, {"frequency_cm-1": 112, "symmetry": "Au", "allowed_in": "infrared", "gruneisen_parameter": 0.4, "slope_cm-1_per_GPa": 0.6, "kinetic_energy_and_motion": "Zn 66%, P 34%"}, {"frequency_cm-1": 115, "symmetry": "Au", "allowed_in": "infrared", "gruneisen_parameter": 0.5, "slope_cm-1_per_GPa": 0.7, "kinetic_energy_and_motion": "Zn 62%, P 38%"}, {"frequency_cm-1": 117, "symmetry": "Bu", "allowed_in": "infrared", "gruneisen_parameter": 0.2, "slope_cm-1_per_GPa": 0.3, "kinetic_energy_and_motion": "Zn 84%, P 16%"}, {"frequency_cm-1": 118, "symmetry": "Bg", "allowed_in": "Raman", "gruneisen_parameter": 0.0, "slope_cm-1_per_GPa": 0.1, "kinetic_energy_and_motion": "Zn 70%, P 30%"}, {"frequency_cm-1": 128, "symmetry": "Ag", "allowed_in": "Raman", "gruneisen_parameter": 0.4, "slope_cm-1_per_GPa": 0.7, "kinetic_energy_and_motion": "Zn 72%, P 28%"}, {"frequency_cm-1": 128, "symmetry": "Bg", "allowed_in": "Raman", "gruneisen_parameter": -0.1, "slope_cm-1_per_GPa": -0.3, "kinetic_energy_and_motion": "P 56%, Zn 44%"}, {"frequency_cm-1": 132, "symmetry": "Bg", "allowed_in": "Raman", "gruneisen_parameter": 0.6, "slope_cm-1_per_GPa": 1.0, "kinetic_energy_and_motion": "Zn 79%, P 21%"}, {"frequency_cm-1": 133, "symmetry": "Au", "allowed_in": "infrared", "gruneisen_parameter": 0.8, "slope_cm-1_per_GPa": 1.4, "kinetic_energy_and_motion": "Zn 83%, P 17%"}, {"frequency_cm-1": 134, "symmetry": "Ag", "allowed_in": "Raman", "gruneisen_parameter": 0.3, "slope_cm-1_per_GPa": 0.5, "kinetic_energy_and_motion": "Zn 54%, P 46%"}, {"frequency_cm-1": 139, "symmetry": "Bg", "allowed_in": "Raman", "gruneisen_parameter": 0.0, "slope_cm-1_per_GPa": 0.1, "kinetic_energy_and_motion": "P 64%, Zn 36%"}, {"frequency_cm-1": 139, "symmetry": "Au", "allowed_in": "infrared", "gruneisen_parameter": 0.4, "slope_cm-1_per_GPa": 0.7, "kinetic_energy_and_motion": "Zn 72%, P 28%"}, {"frequency_cm-1": 143, "symmetry": "Ag", "allowed_in": "Raman", "gruneisen_parameter": 0.8, "slope_cm-1_per_GPa": 1.6, "kinetic_energy_and_motion": "Zn 72%, P 28%"}, {"frequency_cm-1": 154, "symmetry": "Bu", "allowed_in": "infrared", "gruneisen_parameter": 0.1, "slope_cm-1_per_GPa": 0.2, "kinetic_energy_and_motion": "P 70%, Zn 30%"}, {"frequency_cm-1": 173, "symmetry": "Bg", "allowed_in": "Raman", "gruneisen_parameter": 1.56, "slope_cm-1_per_GPa": 3.6, "kinetic_energy_and_motion": "Zn 72%, P 28%"}, {"frequency_cm-1": 187, "symmetry": "Bu", "allowed_in": "infrared", "gruneisen_parameter": 1.26, "slope_cm-1_per_GPa": 3.1, "kinetic_energy_and_motion": "Zn 95%"}, {"frequency_cm-1": 197, "symmetry": "Bg", "allowed_in": "Raman", "gruneisen_parameter": 1.17, "slope_cm-1_per_GPa": 3.0, "kinetic_energy_and_motion": "Zn 57%, P 43%"}, {"frequency_cm-1": 209, "symmetry": "Au", "allowed_in": "infrared", "gruneisen_parameter": 0.89, "slope_cm-1_per_GPa": 2.4, "kinetic_energy_and_motion": "P 64%, Zn 36%"}, {"frequency_cm-1": 216, "symmetry": "Au", "allowed_in": "infrared", "gruneisen_parameter": 0.96, "slope_cm-1_per_GPa": 2.8, "kinetic_energy_and_motion": "Zn 54%, P 46%"}, {"frequency_cm-1": 218, "symmetry": "Ag", "allowed_in": "Raman", "gruneisen_parameter": 1.21, "slope_cm-1_per_GPa": 3.5, "kinetic_energy_and_motion": "P 93%"}, {"frequency_cm-1": 226, "symmetry": "Bu", "allowed_in": "infrared", "gruneisen_parameter": 1.36, "slope_cm-1_per_GPa": 4.0, "kinetic_energy_and_motion": "P 50%, Zn 50%; stretches Zn–P"}, {"frequency_cm-1": 232, "symmetry": "Ag", "allowed_in": "Raman", "gruneisen_parameter": 1.43, "slope_cm-1_per_GPa": 4.4, "kinetic_energy_and_motion": "P 61%, Zn 39%; stretches Zn–P"}, {"frequency_cm-1": 242, "symmetry": "Au", "allowed_in": "infrared", "gruneisen_parameter": 1.55, "slope_cm-1_per_GPa": 5.0, "kinetic_energy_and_motion": "P 69%, Zn 31%; stretches Zn–P"}, {"frequency_cm-1": 246, "symmetry": "Bu", "allowed_in": "infrared", "gruneisen_parameter": 1.39, "slope_cm-1_per_GPa": 4.5, "kinetic_energy_and_motion": "P 51%, Zn 49%; stretches Zn–P"}, {"frequency_cm-1": 264, "symmetry": "Bg", "allowed_in": "Raman", "gruneisen_parameter": 1.62, "slope_cm-1_per_GPa": 5.7, "kinetic_energy_and_motion": "P 70%, Zn 30%; stretches Zn–P"}, {"frequency_cm-1": 267, "symmetry": "Bg", "allowed_in": "Raman", "gruneisen_parameter": 1.45, "slope_cm-1_per_GPa": 5.1, "kinetic_energy_and_motion": "P 74%, Zn 26%; stretches Zn–P"}, {"frequency_cm-1": 273, "symmetry": "Au", "allowed_in": "infrared", "gruneisen_parameter": 1.21, "slope_cm-1_per_GPa": 4.3, "kinetic_energy_and_motion": "P 75%, Zn 25%; stretches Zn–P"}, {"frequency_cm-1": 282, "symmetry": "Bu", "allowed_in": "infrared", "gruneisen_parameter": 1.27, "slope_cm-1_per_GPa": 4.8, "kinetic_energy_and_motion": "P 91%; stretches Zn–P"}, {"frequency_cm-1": 285, "symmetry": "Ag", "allowed_in": "Raman", "gruneisen_parameter": 1.25, "slope_cm-1_per_GPa": 4.7, "kinetic_energy_and_motion": "P 79%, Zn 21%; stretches Zn–P"}, {"frequency_cm-1": 325, "symmetry": "Au", "allowed_in": "infrared", "gruneisen_parameter": 1.37, "slope_cm-1_per_GPa": 5.9, "kinetic_energy_and_motion": "P 91%; stretches Zn–P"}, {"frequency_cm-1": 326, "symmetry": "Bg", "allowed_in": "Raman", "gruneisen_parameter": 1.42, "slope_cm-1_per_GPa": 6.1, "kinetic_energy_and_motion": "P 86%; stretches Zn–P"}, {"frequency_cm-1": 327, "symmetry": "Ag", "allowed_in": "Raman", "gruneisen_parameter": 1.62, "slope_cm-1_per_GPa": 7.0, "kinetic_energy_and_motion": "P 85%, Zn 15%; stretches Zn–P"}, {"frequency_cm-1": 330, "symmetry": "Bu", "allowed_in": "infrared", "gruneisen_parameter": 1.59, "slope_cm-1_per_GPa": 6.9, "kinetic_energy_and_motion": "P 86%; stretches Zn–P"}, {"frequency_cm-1": 344, "symmetry": "Bu", "allowed_in": "infrared", "gruneisen_parameter": 1.12, "slope_cm-1_per_GPa": 5.1, "kinetic_energy_and_motion": "P 96%; stretches Zn–P"}, {"frequency_cm-1": 345, "symmetry": "Bg", "allowed_in": "Raman", "gruneisen_parameter": 1.37, "slope_cm-1_per_GPa": 6.2, "kinetic_energy_and_motion": "P 94%; stretches Zn–P"}, {"frequency_cm-1": 352, "symmetry": "Bg", "allowed_in": "Raman", "gruneisen_parameter": 1.19, "slope_cm-1_per_GPa": 5.5, "kinetic_energy_and_motion": "P 91%; stretches Zn–P"}, {"frequency_cm-1": 353, "symmetry": "Au", "allowed_in": "infrared", "gruneisen_parameter": 1.23, "slope_cm-1_per_GPa": 5.8, "kinetic_energy_and_motion": "P 93%; stretches Zn–P"}, {"frequency_cm-1": 353, "symmetry": "Ag", "allowed_in": "Raman", "gruneisen_parameter": 1.24, "slope_cm-1_per_GPa": 5.8, "kinetic_energy_and_motion": "P 91%; stretches Zn–P"}, {"frequency_cm-1": 360, "symmetry": "Bu", "allowed_in": "infrared", "gruneisen_parameter": 1.07, "slope_cm-1_per_GPa": 5.1, "kinetic_energy_and_motion": "P 80%, Zn 20%; stretches Zn–P"}, {"frequency_cm-1": 364, "symmetry": "Ag", "allowed_in": "Raman", "gruneisen_parameter": 1.06, "slope_cm-1_per_GPa": 5.1, "kinetic_energy_and_motion": "P 81%, Zn 19%; stretches Zn–P"}, {"frequency_cm-1": 366, "symmetry": "Au", "allowed_in": "infrared", "gruneisen_parameter": 1.39, "slope_cm-1_per_GPa": 6.8, "kinetic_energy_and_motion": "P 86%; stretches Zn–P"}, {"frequency_cm-1": 373, "symmetry": "Bu", "allowed_in": "infrared", "gruneisen_parameter": 1.13, "slope_cm-1_per_GPa": 5.6, "kinetic_energy_and_motion": "P 94%; stretches Zn–P"}, {"frequency_cm-1": 384, "symmetry": "Ag", "allowed_in": "Raman", "gruneisen_parameter": 1.09, "slope_cm-1_per_GPa": 5.5, "kinetic_energy_and_motion": "P 88%; stretches Zn–P"}, {"frequency_cm-1": 397, "symmetry": "Bg", "allowed_in": "Raman", "gruneisen_parameter": 0.96, "slope_cm-1_per_GPa": 5.1, "kinetic_energy_and_motion": "P 94%; stretches Zn–P"}, {"frequency_cm-1": 404, "symmetry": "Au", "allowed_in": "infrared", "gruneisen_parameter": 0.96, "slope_cm-1_per_GPa": 5.1, "kinetic_energy_and_motion": "P 94%; stretches Zn–P"}, {"frequency_cm-1": 430, "symmetry": "Bg", "allowed_in": "Raman", "gruneisen_parameter": 1.11, "slope_cm-1_per_GPa": 6.3, "kinetic_energy_and_motion": "P 97%; stretches P–P and Zn–P"}, {"frequency_cm-1": 433, "symmetry": "Bu", "allowed_in": "infrared", "gruneisen_parameter": 1.21, "slope_cm-1_per_GPa": 7.0, "kinetic_energy_and_motion": "P 99%; stretches P–P"}, {"frequency_cm-1": 434, "symmetry": "Ag", "allowed_in": "Raman", "gruneisen_parameter": 1.14, "slope_cm-1_per_GPa": 6.5, "kinetic_energy_and_motion": "P 98%; stretches P–P and Zn–P"}, {"frequency_cm-1": 436, "symmetry": "Ag", "allowed_in": "Raman", "gruneisen_parameter": 1.22, "slope_cm-1_per_GPa": 7.0, "kinetic_energy_and_motion": "P 100%; stretches P–P"}, {"frequency_cm-1": 437, "symmetry": "Au", "allowed_in": "infrared", "gruneisen_parameter": 1.13, "slope_cm-1_per_GPa": 6.5, "kinetic_energy_and_motion": "P 99%; stretches P–P and Zn–P"}, {"frequency_cm-1": 437, "symmetry": "Bu", "allowed_in": "infrared", "gruneisen_parameter": 1.14, "slope_cm-1_per_GPa": 6.6, "kinetic_energy_and_motion": "P 98%; stretches P–P"}, {"frequency_cm-1": 443, "symmetry": "Bg", "allowed_in": "Raman", "gruneisen_parameter": 1.25, "slope_cm-1_per_GPa": 7.3, "kinetic_energy_and_motion": "P 99%; stretches P–P"}, {"frequency_cm-1": 444, "symmetry": "Au", "allowed_in": "infrared", "gruneisen_parameter": 1.23, "slope_cm-1_per_GPa": 7.2, "kinetic_energy_and_motion": "P 99%; stretches P–P"}, {"frequency_cm-1": 448, "symmetry": "Ag", "allowed_in": "Raman", "gruneisen_parameter": 0.91, "slope_cm-1_per_GPa": 5.4, "kinetic_energy_and_motion": "P 99%; stretches P–P"}, {"frequency_cm-1": 455, "symmetry": "Au", "allowed_in": "infrared", "gruneisen_parameter": 0.88, "slope_cm-1_per_GPa": 5.3, "kinetic_energy_and_motion": "P 99%; stretches P–P"}, {"frequency_cm-1": 455, "symmetry": "Bu", "allowed_in": "infrared", "gruneisen_parameter": 0.9, "slope_cm-1_per_GPa": 5.4, "kinetic_energy_and_motion": "P 99%; stretches P–P"}, {"frequency_cm-1": 457, "symmetry": "Bg", "allowed_in": "Raman", "gruneisen_parameter": 0.92, "slope_cm-1_per_GPa": 5.6, "kinetic_energy_and_motion": "P 99%; stretches P–P"}, {"frequency_cm-1": 461, "symmetry": "Ag", "allowed_in": "Raman", "gruneisen_parameter": 0.86, "slope_cm-1_per_GPa": 5.2, "kinetic_energy_and_motion": "P 99%; stretches P–P"}, {"frequency_cm-1": 466, "symmetry": "Au", "allowed_in": "infrared", "gruneisen_parameter": 0.86, "slope_cm-1_per_GPa": 5.3, "kinetic_energy_and_motion": "P 99%; stretches P–P"}, {"frequency_cm-1": 466, "symmetry": "Bg", "allowed_in": "Raman", "gruneisen_parameter": 0.86, "slope_cm-1_per_GPa": 5.3, "kinetic_energy_and_motion": "P 99%; stretches P–P"}, {"frequency_cm-1": 468, "symmetry": "Bu", "allowed_in": "infrared", "gruneisen_parameter": 0.87, "slope_cm-1_per_GPa": 5.4, "kinetic_energy_and_motion": "P 100%; stretches P–P"}], "bulk_modulus_GPa": 76, "percent_change_of_axes_for_1_percent_of_volume": {"a": 0.29, "b": 0.36, "c": 0.35}}, "measured": ["Measured: bulk modulus 64.5 GPa (single crystal, ultrasonic velocities)."], "structure": {"cell": {"a": 8.811, "b": 7.264, "c": 7.533, "beta": 102.34}, "sites": [["Zn", "4e", 0.082, 0.2471, 0.3945], ["Zn", "4e", 0.3923, 0.5962, 0.2243], ["P", "4e", 0.0766, 0.744, 0.8948], ["P", "4e", 0.2351, 0.5191, 0.44], ["P", "4e", 0.242, 0.5157, 0.9282], ["P", "4e", 0.3756, 0.573, 0.7165]], "relaxed_in": "r²SCAN", "starting_structure": "a calculated one from the Materials Project"}, "ground_state": {"method": "r²SCAN", "program": "dft", "energy_above_hull_meV_per_atom": 0, "magnetic_order": "none"}, "notes_on_the_results": {"notes": ["A separate calculation of its harmonic spectrum, by frozen waves, found no imaginary mode at its own wavevectors.", "The remaining notes are on the crystal's structure and ground state.", "At its size, the gap in r²SCAN is typically 20 to 40% too narrow, by our tests, and can be under half the real one."]}, "run_times": {"this_property": ["r²SCAN relaxation in a fixed cell, 7 runs (24 atoms, 90 k-points): from 14 s (1 step) to 32 s (5 steps) on 16 vCPUs (AMD EPYC), summing to 2.7 min.", "r²SCAN DFPT Γ-point phonons with their ground state, 3 runs (24 atoms, 54 k-points): 66 to 80 s each on 16 vCPUs, summing to 3.7 min.", "Together these used 1.7 vCPU-hours."]}}